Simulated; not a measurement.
{"material": "amorphous Si₀.₈In₀.₂O₁.₉ on In₂AsP", "family": "amorphous insulators on silicon, germanium and other cubic channels", "design": {"channel": "In2AsP", "host": "Si", "guest": "In", "share": 0.2, "nitrogen": 0}, "what": "one cell of amorphous Si₀.₈In₀.₂O₁.₉", "formula": "In8O76Si32", "method": "Quenched from the melt with the learned potential PET-MAD, which also gave the vibrations, and relaxed with its cell in r²SCAN (our DFT code). The gap with vibrations is from one snapshot, so its difference from the gap at rest is noisy. A gap is at Γ. It passes over one filled level for every 20 anions, and up to as many empty ones that are spread over fewer than ten atoms. The optical permittivity is from r²SCAN in VASP.", "check_against_measurements": {"summary": "This method failed its check, against internal photoemission from one group on 12 channels and photoemission from seven groups on silicon. Between channels, a change in the insulator's conduction edge over the channel's valence edge was 0.68 eV off (root mean square), where 0.5 was allowed and predicting no change gives 0.70. A change of insulator was 0.69 eV off for electrons, against 0.64, and 0.87 for holes, against 0.92. Without silica, both were about twice as far off as predicting no change. Against internal photoemission, the conduction edges of insulators other than silica lay 0.5 eV too low on silicon, on average, and 0.5 eV too high on germanium. Barriers for holes were 0.7 eV too high on average, and Al₂O₃'s and HfO₂'s on silicon 0.9 to 2.3 eV too high. Nine of the alloy channels weren't compared, SiGe among them. The channel's gap, which the barrier for electrons subtracts, is unchecked, as are the density, the permittivity and the bonds.", "properties": {}}, "caveats": ["By our own rule, a cell is partly crystallised if its cations' strongest Bragg peak is over half a perfect crystal's. Glassy ones have 0.15 to 0.4 of it, and some lie between.", "The hybrid's gaps of these glasses can miss those of real films by about 2 eV either way. Silica's is 9.9 eV against a measured 8.9 (Afanas'ev and Stesmans, 2000)."], "quench_ps": 13.8, "partly_crystallised": false, "density_g_cm3": 2.729, "optical_permittivity_zz": 2.302, "gap_ev": {"r2scan": 3.391, "hse06": 4.561, "dielectric_dependent_pbe0": 7.274, "dielectric_dependent_pbe0_with_vibrations": 7.115}, "cations": {"In": {"anions_around": 4.125, "median_bond_angstrom": 2.032}, "Si": {"anions_around": 4.0, "median_bond_angstrom": 1.618}}, "largest_force_left_ev_angstrom": 0.038, "structure_from_learned_potential": {"lattice_angstrom": [[12.264, 0.0, 0.0], [0.0, 12.264, 0.0], [0.0, 0.0, 12.264]], "sites_fractional": [["O", 0.444, 0.3181, 0.1292], ["O", 0.0021, 0.1674, 0.8037], ["O", 0.0596, 0.8593, 0.5391], ["O", 0.1506, 0.5493, 0.0195], ["O", 0.2507, 0.4162, 0.4678], ["O", 0.7565, 0.114, 0.5003], ["O", 0.3166, 0.6872, 0.0021], ["Si", 0.5911, 0.4646, 0.4734], ["O", 0.5274, 0.5229, 0.1573], ["O", 0.8124, 0.659, 0.1431], ["O", 0.654, 0.6739, 0.9115], ["O", 0.5656, 0.5309, 0.3606], ["O", 0.4968, 0.6934, 0.7566], ["O", 0.2733, 0.8935, 0.9652], ["Si", 0.3555, 0.809, 0.0279], ["O", 0.4756, 0.8345, 0.9843], ["Si", 0.5353, 0.9253, 0.9051], ["Si", 0.155, 0.8463, 0.6404], ["O", 0.0343, 0.0757, 0.4953], ["O", 0.1586, 0.0534, 0.8997], ["O", 0.0873, 0.1515, 0.1008], ["Si", 0.2146, 0.2699, 0.6521], ["Si", 0.2632, 0.7213, 0.4617], ["Si", 0.9529, 0.8949, 0.0894], ["Si", 0.7496, 0.9866, 0.4978], ["O", 0.8, 0.432, 0.9376], ["Si", 0.3952, 0.8044, 0.2738], ["O", 0.3642, 0.6395, 0.4763], ["O", 0.6908, 0.7882, 0.2688], ["In", 0.1791, 0.9959, 0.0592], ["Si", 0.8878, 0.1925, 0.7417], ["Si", 0.2733, 0.5668, 0.9741], ["O", 0.9332, 0.0201, 0.0381], ["O", 0.8274, 0.8867, 0.816], ["O", 0.8782, 0.1632, 0.1901], ["O", 0.0907, 0.5225, 0.231], ["In", 0.8012, 0.6767, 0.9823], ["O", 0.6989, 0.3942, 0.4792], ["O", 0.94, 0.8032, 0.9929], ["O", 0.477, 0.2303, 0.9376], ["Si", 0.8149, 0.9724, 0.7199], ["O", 0.9401, 0.9745, 0.6645], ["In", 0.9672, 0.8018, 0.8243], ["O", 0.9169, 0.2104, 0.6163], ["O", 0.9709, 0.4473, 0.0636], ["In", 0.2927, 0.9835, 0.8102], ["O", 0.3584, 0.488, 0.6418], ["O", 0.9207, 0.2467, 0.0017], ["O", 0.8843, 0.6524, 0.8288], ["Si", 0.4273, 0.2084, 0.0593], ["Si", 0.0058, 0.2057, 0.5185], ["Si", 0.8695, 0.3692, 0.0322], ["In", 0.462, 0.6313, 0.6113], ["O", 0.8859, 0.7107, 0.3408], ["O", 0.2915, 0.1793, 0.065], ["O", 0.951, 0.2677, 0.4194], ["O", 0.5966, 0.5532, 0.5695], ["Si", 0.6174, 0.7301, 0.798], ["O", 0.2948, 0.804, 0.3616], ["O", 0.15, 0.2655, 0.9274], ["Si", 0.9751, 0.9674, 0.5373], ["Si", 0.3581, 0.3938, 0.5359], ["O", 0.3481, 0.4777, 0.0331], ["O", 0.6976, 0.2325, 0.2933], ["O", 0.2792, 0.5466, 0.8424], ["O", 0.8007, 0.0967, 0.764], ["Si", 0.8159, 0.7512, 0.2373], ["In", 0.2086, 0.512, 0.3438], ["O", 0.2129, 0.1708, 0.7421], ["O", 0.4472, 0.0046, 0.8476], ["O", 0.8691, 0.8641, 0.1848], ["O", 0.7746, 0.5, 0.7324], ["O", 0.6604, 0.9379, 0.416], ["Si", 0.5203, 0.3439, 0.8788], ["O", 0.1463, 0.6574, 0.4341], ["In", 0.9754, 0.7032, 0.4742], ["O", 0.7116, 0.7048, 0.7063], ["Si", 0.9486, 0.1439, 0.0821], ["O", 0.491, 0.8878, 0.3063], ["O", 0.1174, 0.2572, 0.5672], ["Si", 0.6089, 0.059, 0.0978], ["O", 0.4816, 0.101, 0.1111], ["O", 0.9017, 0.6491, 0.6135], ["O", 0.8714, 0.9306, 0.4654], ["O", 0.839, 0.3042, 0.7833], ["O", 0.545, 0.4293, 0.9748], ["Si", 0.4734, 0.5603, 0.2729], ["O", 0.0764, 0.8997, 0.1368], ["O", 0.6332, 0.3465, 0.8103], ["Si", 0.125, 0.1674, 0.8415], ["O", 0.2052, 0.9607, 0.6755], ["Si", 0.0915, 0.4728, 0.1114], ["O", 0.3402, 0.8409, 0.1564], ["O", 0.4139, 0.3788, 0.8092], ["O", 0.4779, 0.3905, 0.488], ["O", 0.1603, 0.3561, 0.1213], ["O", 0.6437, 0.9865, 0.2008], ["Si", 0.6231, 0.898, 0.297], ["Si", 0.7583, 0.2281, 0.1819], ["Si", 0.313, 0.4482, 0.7622], ["Si", 0.1747, 0.2466, 0.0549], ["O", 0.6164, 0.9936, 0.984], ["In", 0.7813, 0.2624, 0.4328], ["O", 0.1051, 0.7809, 0.7418], ["O", 0.3336, 0.2767, 0.5968], ["O", 0.7882, 0.3485, 0.1328], ["O", 0.205, 0.378, 0.7307], ["O", 0.3567, 0.5026, 0.2747], ["O", 0.7299, 0.943, 0.6231], ["Si", 0.8171, 0.6247, 0.7123], ["Si", 0.4662, 0.4405, 0.0794], ["O", 0.2501, 0.7786, 0.5799], ["O", 0.6878, 0.1641, 0.0883], ["Si", 0.7563, 0.3992, 0.8142], ["O", 0.4548, 0.6904, 0.2598], ["O", 0.606, 0.8622, 0.8154]]}, "structure_after_r2scan": {"lattice_angstrom": [[11.746, -0.005, -0.181], [-0.005, 12.606, 0.202], [-0.181, 0.202, 12.472]], "sites_fractional": [["O", 0.4499, 0.3097, 0.1262], ["O", 0.0007, 0.1783, 0.7954], ["O", 0.053, 0.8653, 0.5372], ["O", 0.1467, 0.5413, 0.0228], ["O", 0.2455, 0.4279, 0.4818], ["O", 0.724, 0.1172, 0.4948], ["O", 0.3102, 0.6809, 0.9936], ["Si", 0.6017, 0.4748, 0.4737], ["O", 0.5321, 0.5083, 0.1633], ["O", 0.8122, 0.6673, 0.1499], ["O", 0.6565, 0.6786, 0.9194], ["O", 0.5728, 0.5395, 0.361], ["O", 0.4926, 0.6918, 0.7613], ["O", 0.2584, 0.8841, 0.9544], ["Si", 0.344, 0.8003, 0.02], ["O", 0.4712, 0.8286, 0.9867], ["Si", 0.5345, 0.921, 0.9144], ["Si", 0.1595, 0.8534, 0.6331], ["O", 0.0367, 0.0774, 0.4917], ["O", 0.1582, 0.0582, 0.8971], ["O", 0.0905, 0.1473, 0.098], ["Si", 0.2175, 0.2736, 0.6533], ["Si", 0.2658, 0.7199, 0.4619], ["Si", 0.9581, 0.8996, 0.0913], ["Si", 0.7305, 0.9929, 0.4986], ["O", 0.8023, 0.4153, 0.9273], ["Si", 0.3878, 0.7913, 0.2608], ["O", 0.3727, 0.6436, 0.4841], ["O", 0.695, 0.7907, 0.2799], ["In", 0.1941, 0.9994, 0.0551], ["Si", 0.8816, 0.1973, 0.729], ["Si", 0.2701, 0.5613, 0.9725], ["O", 0.925, 0.0207, 0.0426], ["O", 0.8321, 0.8966, 0.8136], ["O", 0.8857, 0.1633, 0.1933], ["O", 0.09, 0.5074, 0.2296], ["In", 0.8103, 0.6895, 0.9912], ["O", 0.7085, 0.3981, 0.4747], ["O", 0.9466, 0.8128, 0.9951], ["O", 0.4869, 0.2283, 0.9402], ["Si", 0.8131, 0.9802, 0.7166], ["O", 0.9396, 0.983, 0.6589], ["In", 0.9753, 0.8096, 0.8275], ["O", 0.9096, 0.2041, 0.6041], ["O", 0.9684, 0.4339, 0.0649], ["In", 0.2874, 0.9826, 0.8071], ["O", 0.3649, 0.4911, 0.6525], ["O", 0.9167, 0.2385, 0.9999], ["O", 0.8915, 0.662, 0.8381], ["Si", 0.4355, 0.2034, 0.0583], ["Si", 0.0058, 0.2028, 0.5125], ["Si", 0.8665, 0.3571, 0.0282], ["In", 0.4782, 0.6293, 0.6172], ["O", 0.898, 0.714, 0.3438], ["O", 0.2955, 0.1734, 0.0621], ["O", 0.9473, 0.2639, 0.4127], ["O", 0.6174, 0.5607, 0.5658], ["Si", 0.6151, 0.7342, 0.8065], ["O", 0.2899, 0.7879, 0.3509], ["O", 0.1509, 0.2652, 0.9267], ["Si", 0.9704, 0.9739, 0.5339], ["Si", 0.3611, 0.405, 0.547], ["O", 0.3531, 0.4763, 0.0322], ["O", 0.6924, 0.2293, 0.2867], ["O", 0.2667, 0.5414, 0.8433], ["O", 0.7955, 0.1011, 0.7562], ["Si", 0.8213, 0.7547, 0.2418], ["In", 0.2038, 0.5154, 0.3509], ["O", 0.2202, 0.1775, 0.7456], ["O", 0.4442, 0.0063, 0.8633], ["O", 0.8755, 0.8633, 0.1855], ["O", 0.7771, 0.5107, 0.7398], ["O", 0.6406, 0.9334, 0.4215], ["Si", 0.5204, 0.3435, 0.8829], ["O", 0.1443, 0.6544, 0.4413], ["In", 0.9752, 0.7047, 0.4855], ["O", 0.7102, 0.7116, 0.716], ["Si", 0.9473, 0.1395, 0.0836], ["O", 0.4837, 0.8766, 0.2907], ["O", 0.1204, 0.2532, 0.5649], ["Si", 0.6152, 0.0488, 0.1018], ["O", 0.4844, 0.0933, 0.1092], ["O", 0.905, 0.6583, 0.6257], ["O", 0.8579, 0.9466, 0.4639], ["O", 0.8314, 0.3098, 0.7559], ["O", 0.5542, 0.4216, 0.9786], ["Si", 0.4752, 0.5561, 0.2695], ["O", 0.0876, 0.9092, 0.1371], ["O", 0.6253, 0.3551, 0.8026], ["Si", 0.1275, 0.1732, 0.8404], ["O", 0.2136, 0.9655, 0.6631], ["Si", 0.0935, 0.4609, 0.1133], ["O", 0.3258, 0.8297, 0.1455], ["O", 0.4013, 0.3763, 0.8236], ["O", 0.4827, 0.4079, 0.4964], ["O", 0.1671, 0.348, 0.1187], ["O", 0.6505, 0.9846, 0.2105], ["Si", 0.62, 0.8945, 0.3008], ["Si", 0.7588, 0.2222, 0.1809], ["Si", 0.3052, 0.4496, 0.7652], ["Si", 0.176, 0.2432, 0.0532], ["O", 0.6232, 0.9784, 0.9965], ["In", 0.7707, 0.2596, 0.4299], ["O", 0.1134, 0.7929, 0.7386], ["O", 0.3424, 0.2874, 0.6048], ["O", 0.7799, 0.3385, 0.1241], ["O", 0.1966, 0.3799, 0.7235], ["O", 0.3549, 0.4993, 0.282], ["O", 0.7199, 0.9501, 0.624], ["Si", 0.8202, 0.6328, 0.7236], ["Si", 0.4736, 0.4315, 0.0805], ["O", 0.2515, 0.7868, 0.5695], ["O", 0.6939, 0.1527, 0.0884], ["Si", 0.7562, 0.4006, 0.8048], ["O", 0.4507, 0.6816, 0.2429], ["O", 0.6004, 0.8621, 0.8221]]}, "run_times": ["r²SCAN and HSE06 on the channel's crystal in our DFT code (8 atoms): 118 s on 16 vCPUs (AMD EPYC).", "melt, quench and vibrations of the glass with PET-MAD, 6 runs (116 atoms): 4,463 to 4,695 s each on 4 vCPUs (AMD EPYC).", "r²SCAN relaxation of the glass in our DFT code, 6 runs (116 atoms): 132 to 743 s each on 16 vCPUs (AMD EPYC, Intel Xeon).", "levels of the glass in our DFT code, once with HSE06 and twice with dielectric-dependent PBE0, 6 runs (116 atoms): 223 to 407 s each on 16 vCPUs (AMD EPYC).", "melt and quench of the insulator on the channel with PET-MAD, 10 runs (274 atoms): 714 to 2,094 s each on 16 vCPUs (AMD EPYC, Intel Xeon).", "r²SCAN relaxation of the stack in our DFT code, 10 runs (274 atoms): 287 to 1,217 s each on 16 vCPUs (AMD EPYC, Intel Xeon)."]}